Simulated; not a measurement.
{"formula": "YBiCr2O8", "space_group": "F222", "property": "Bader charges", "method": {"name": "r²SCAN+U (U = 1 eV on Cr), with Bader's analysis of the density", "program": "our DFT code", "known_error": "In our tests on over 100 crystals, our DFT code's and VASP's mean charges of an element differed by 0.01 e in the median, and by about 0.3 e at most, in perchlorates, where our DFT code's match a calculation with all the electrons."}, "notes": ["A Bader charge is not an oxidation state: in a salt it's usually smaller, and in an alloy it also counts how the atoms share the space.", "Our own script averages the atoms' charges, and gives any maximum of the density on a bond between two like atoms of a non-metal or metalloid to those atoms.", "The values leave out spin–orbit coupling.", "The remaining notes are on the crystal's structure and ground state.", "r²SCAN+U can choose the wrong magnetic order, or give one to a crystal that really has none.", "With a U, an order of the d orbitals can distort a crystal far more than it really does."], "structure": {"cell": {"a": 6.331, "b": 10.078, "c": 10.277}, "sites": [["Y", "4a", 0, 0, 0], ["Bi", "4c", 0.25, 0.25, 0.25], ["Cr", "4b", 0, 0, 0.5], ["Cr", "4d", 0.25, 0.25, 0.75], ["O", "16k", 0.081, 0.1597, 0.8431], ["O", "16k", 0.1753, 0.093, 0.4147]], "relaxed_in": "r²SCAN+U (U = 1 eV on Cr)", "starting_structure": "a calculated one, made by putting other elements into a structure from the Materials Project or the Crystallography Open Database and relaxing it with the learned potential PET-OMat"}, "values": {"mean_charges_e": {"Y": 2.32, "Bi": 2.15, "Cr": 2.1, "O": -1.08}, "mean_basin_volumes_Å3": {"Y": 12.2, "Bi": 15.8, "Cr": 7.7, "O": 15.1}}, "ground_state": {"method": "r²SCAN+U", "program": "our DFT code", "energy_above_hull_meV_per_atom": 48, "magnetic_order": "ferromagnetic"}, "notes_on_the_results": {"notes": ["The remaining notes are on the crystal's structure and ground state.", "The crystal's relaxation began in space group I-4m2 with 12 atoms in the primitive cell, and didn't keep that symmetry.", "In our tests on oxides of tetravalent or pentavalent Cr, so narrow a gap in r²SCAN with a U was typically a quarter of HSE06's. So it may be several times too narrow, though the only one that we could set against measurement was too wide."]}, "run_times": {"this_property": ["Our DFT code, r²SCAN+U single point with Bader charges (12 atoms, 256 k-points, spin-polarised): 74 s on 4 vCPUs (AMD EPYC)."]}}